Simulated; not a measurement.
{"formula": "CdBeSe2", "space_group": "Cm", "property": "piezoelectric response", "method": {"name": "r²SCAN, from the Berry phases and stresses of strained cells, the Born charges and the vibrations at Γ, at 0 K", "program": "dft", "known_error": "In our tests of r²SCAN on three crystals like wurtzite, d₃₃ was 2 to 20% from the measured one, and a soft crystal's coefficients, or those whose electrons' and atoms' parts largely cancel, can be much further off."}, "notes": ["The coefficients are the independent ones of one domain, in Voigt's notation, with x along a and y in the plane of a and b. e is for a held strain, and d for a free crystal. Both change sign in the inverted crystal.", "The remaining notes are on the crystal's structure and ground state.", "The gap in r²SCAN is typically 20 to 30% too narrow, by our tests."], "caution": "Some of these results are doubtful; see the notes after them.", "values": {"largest_longitudinal_e_C_per_m2": 0.16, "largest_longitudinal_d_pC_per_N": 1.9, "largest_shear_d_pC_per_N": 3.2, "size_of_hydrostatic_d_pC_per_N": 0.8, "largest_longitudinal_g_mV_m_per_N": 22.6, "largest_thickness_coupling_k2_percent": 0.3, "largest_shear_thickness_coupling_k2_percent": 0.5, "largest_clamped_film_e31f_C_per_m2": 0.16, "largest_harvesting_figure_GPa": 0.31, "e_C_per_m2": {"e11": 0.16, "e12": 0.02, "e13": -0.05, "e15": 0.04, "e24": -0.03, "e26": 0.02, "e31": -0.03, "e32": -0.03, "e33": 0.01, "e35": -0.07}, "d_pC_per_N": {"d11": 1.8, "d12": 0.1, "d13": -1.2, "d15": 0.7, "d24": -1.2, "d26": 1.5, "d31": -0.2, "d32": -0.1, "d33": 0.0, "d35": -2.3}, "elastic_constants_GPa": {"C11": 112, "C12": 30.4, "C13": 45.9, "C22": 98.8, "C23": 46.5, "C33": 112, "C44": 31.8, "C55": 31.0, "C66": 21.0, "C15": 1.8, "C25": 6.4, "C35": -10.2, "C46": 7.3}}, "structure": {"cell": {"a": 13.064, "b": 3.915, "c": 7.059, "beta": 98.6}, "sites": [["Cd", "2a", 0, 0, 0], ["Cd", "2a", 0.2383, 0, 0.7205], ["Be", "2a", 0.4878, 0, 0.471], ["Be", "2a", 0.7481, 0, 0.2425], ["Se", "2a", 0.2039, 0, 0.0798], ["Se", "2a", 0.4415, 0, 0.7605], ["Se", "2a", 0.6611, 0, 0.4945], ["Se", "2a", 0.9221, 0, 0.3238]], "relaxed_in": "r²SCAN", "starting_structure": "a calculated one from the Alexandria database"}, "ground_state": {"method": "r²SCAN", "program": "dft", "energy_above_hull_meV_per_atom": 55, "magnetic_order": "none"}, "notes_on_the_results": {"notes": ["The longitudinal e is largest in size along (x, y, z) = (1.00, 0.00, 0.05), at +0.16 C/m². Of that, −0.70 comes from the electrons with the atoms held, and +0.86 from the atoms' shifts.", "A plate's most nearly longitudinal thickness vibration has a coupling k² of up to 0.3%, with the plate's normal along (x, y, z) = (1.00, 0.00, 0.04). Along it, the static permittivity with the cell held is 9.2, and the stiffness against stretching is 112 GPa. A shear thickness vibration's k² is up to 0.5%, with the normal along (x, y, z) = (−0.88, 0.00, 0.48). Its motion is along (x, y, z) = (0.52, 0.00, 0.85), with an e of 0.12 C/m² in size and a stiffness at zero field of 37.6 GPa. The static permittivity along that normal is 9.4.", "In a film that its substrate holds in the plane, the transverse coefficient e₃₁,f, which is the charge on its faces for a stretch in the plane, is up to 0.16 C/m² in size, with the film's normal along (x, y, z) = (−0.47, 0.00, 0.88). With that normal, e₃₁,f is −0.16 C/m² for a stretch along (x, y, z) = (0.88, 0.00, 0.47), against −0.06 for one across that. Of the −0.16, +0.60 comes from the electrons with the atoms held, and −0.76 from the atoms' shifts. The harvesting figure e₃₁,f²/ε is up to 0.31 GPa, with the normal along (x, y, z) = (−0.47, 0.00, 0.88), where the film's relative permittivity is 9.5.", "In size, the largest longitudinal d is 1.9 pC/N, along (x, y, z) = (1.00, 0.00, 0.04). The largest voltage coefficient g of a plate with electrodes on its faces, which is d over the free crystal's permittivity, both along its normal, is 22.6 mV m/N, along (x, y, z) = (1.00, 0.00, 0.04). The largest shear coefficient of any cut is 3.2 pC/N in size, with the field along (x, y, z) = (−0.88, 0.00, 0.48), and the shear in a plane that contains the field. The hydrostatic coefficient, which is the polarisation that an equal pressure on all sides gives, is 0.8 pC/N in size.", "The electrons' and the atoms' parts largely cancel, so e and the figures that follow from it are rough."]}, "run_times": {"this_property": ["r²SCAN DFPT Γ-point phonons, permittivity and Born charges with their ground state (8 atoms, 80 k-points, 270-point k-mesh for the density and further k-points of its own for the field's response): 95 s on 16 vCPUs (Intel Xeon).", "r²SCAN single point with Berry-phase polarisation, 9 runs (8 atoms, 196 k-points): 43 to 68 s each on 4 vCPUs (Intel Xeon), summing to 8.2 min.", "Together these used 58 vCPU-minutes."]}}